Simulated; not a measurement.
{"formula": "CaMo2O7", "space_group": "P2_1", "property": "large polarons", "method": {"name": "r²SCAN, by Fröhlich's model and Feynman's solution of it, from the band masses, the Born charges and the vibrations at Γ", "program": "dft", "known_error": "In our tests on six simple semiconductors and halides, the electrons' coupling lay within 20% of the value that follows from measurements in five (listed by Devreese, arXiv:cond-mat/0004497) and was half of it in CuCl (whose measured phonon we took from memory), and holes, edges of d or f bands and compounds of Pb, Bi or Po weren't tested."}, "notes": ["Masses are in electron masses, at the polar phonons' energy from each band edge, and α is the Fröhlich coupling. The model leaves out short-range forces, which can trap a carrier whatever its α.", "Here k is in the reciprocal vectors of the cell that is given.", "The remaining notes are on the crystal's structure and ground state.", "In a wide-gap oxide of Ti, V, Nb, Ta, Mo or W, the gap in r²SCAN is typically 0 to 15% below the measured edge of absorption, by our tests."], "values": {"electron_frohlich_coupling": 10.4, "electron_polaron_binding_meV": null, "electron_polaron_mass_m_e": null, "hole_frohlich_coupling": 21.2, "hole_polaron_binding_meV": null, "hole_polaron_mass_m_e": null, "mean_longitudinal_polar_phonon_meV": 49}, "structure": {"cell": {"a": 6.99, "b": 7.333, "c": 7.359, "beta": 100.93}, "sites": [["Ca", "2a", 0.1264, 0, 0.0391], ["Mo", "2a", 0.2429, 0.1082, 0.5648], ["Mo", "2a", 0.3541, 0.5095, 0.0878], ["O", "2a", 0.1019, 0.0457, 0.7267], ["O", "2a", 0.1699, 0.9959, 0.3533], ["O", "2a", 0.1865, 0.6843, 0.012], ["O", "2a", 0.2056, 0.3163, 0.0663], ["O", "2a", 0.2274, 0.3369, 0.5315], ["O", "2a", 0.4765, 0.9905, 0.0546], ["O", "2a", 0.4925, 0.548, 0.3247]], "relaxed_in": "r²SCAN", "starting_structure": "a calculated one from the Alexandria database"}, "ground_state": {"method": "r²SCAN", "program": "dft", "energy_above_hull_meV_per_atom": 98, "magnetic_order": "none"}, "notes_on_the_results": {"notes": ["ε∞ is 2.78 and ε₀ is 5.79, and 1/ε∞ − 1/ε₀, as a mean over directions, is 0.186. The longitudinal polar modes that screen most lie between 19 and 121 meV. One mean stands for them only roughly.", "Electrons, at a point near k = (0.06, 0, 0.28): the conductivity mass is 8.2, and α uses ⟨√m⟩² = 10. Summed over the polar modes, α is 10.44, and with a mean phonon of 49 meV the length √(ħ/2mω) is 2.8 Å. The polaron is bound by 714 meV, and its mass is 3400. With the band's anisotropy, the coupling is taken to add to the polaron's mass as α = 12.99 would in a round band. By direction and band, the masses run from about 3.9 to 24 or more, so one mass stands for them only roughly. The polaron's binding and mass count as no value, since so strongly coupled a carrier may well trap itself and hop, which a large polaron's model doesn't describe.", "Holes, at the zone-boundary point k = (0.5, 0, 0): the conductivity mass is 37, and α uses ⟨√m⟩² = 40. Summed over the polar modes, α is 21.21, and with a mean phonon of 49 meV the length √(ħ/2mω) is 1.4 Å. The polaron is bound by 2500 meV, and its mass is 190000. By direction and band, the masses run from about 26 to 97 or more, so one mass stands for them only roughly. The polaron's binding and mass count as no value, since so strongly coupled a carrier may well trap itself and hop, which a large polaron's model doesn't describe."]}, "run_times": {"this_property": ["r²SCAN DFPT Γ-point phonons, permittivity and Born charges with their ground state (20 atoms, 24 k-points, further k-points of its own for the field's response): 52 s on 16 vCPUs (AMD EPYC).", "r²SCAN single point with band energies, 2 runs (20 atoms, 24 k-points): 29 s (bands at 105 k-points) and 49 s (bands at 197 k-points) on 16 vCPUs (AMD EPYC).", "r²SCAN single point with band energies (20 atoms, 24 k-points, bands at 1 k-point): 13 s on 4 vCPUs (AMD EPYC).", "Together these used 36 vCPU-minutes."]}}